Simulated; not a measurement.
{"formula": "La2W2O9", "space_group": "P-1", "property": "point defect", "of": {"defect": "La vacancy", "site": ["La", "2i", 0.124, 0.4123, 0.2708]}, "method": {"name": "r²SCAN supercell at one k-point, searched from several starting structures in PBEsol, corrected for its size, and set against HSE06's band edges", "program": "VASP 6.6.1, with our DFT code for the band edges and the permittivity, and pydefect 0.10.1 for the correction", "known_error": "This sort of defect wasn't checked systematically, but donors' levels deeper than 0.1 eV were 0.4 eV from measured ones on average, and anion vacancies' 0.6 eV; formation energies were 0.5 eV off for Schottky and Frenkel pairs, nearly all in halides, and a like calculation of neutral oxygen vacancies was 0.8 eV off."}, "notes": ["The band edges are HSE06's, by our DFT code, 4.5 eV apart. Aligned by the mean electrostatic potential, HSE06's valence-band top lies 0.69 eV below r²SCAN's, and its conduction-band bottom 0.41 eV above r²SCAN's, whose gap is 3.39 eV with the supercell's settings. These values leave out spin–orbit coupling, which narrows the ground state's gap by 0.02 eV. Unless it is said below, a deep level stays put while those edges move, so its depth changes by that edge's shift.", "Only the nearest neighbours are listed, so longer bonds may be left out.", "The remaining notes are on the crystal's structure and ground state.", "In a wide-gap oxide of Ti, V, Nb, Ta, Mo or W, the gap in r²SCAN is typically 0 to 15% below the measured edge of absorption, by our tests."], "caution": "Some of these results are doubtful; see the notes after them.", "structure": {"cell": {"a": 7.048, "b": 7.292, "c": 7.304, "alpha": 70.42, "beta": 83.41, "gamma": 84.98}, "sites": [["La", "2i", 0.124, 0.4123, 0.2708], ["La", "2i", 0.3427, 0.8486, 0.742], ["W", "2i", 0.2219, 0.9385, 0.2711], ["W", "2i", 0.3435, 0.3543, 0.7971], ["O", "2i", 0.0091, 0.0955, 0.2288], ["O", "2i", 0.1581, 0.7459, 0.4909], ["O", "2i", 0.1545, 0.354, 0.65], ["O", "2i", 0.1818, 0.5282, 0.9038], ["O", "2i", 0.2275, 0.8181, 0.0887], ["O", "2i", 0.3127, 0.0899, 0.4166], ["O", "2i", 0.3564, 0.1973, 0.0544], ["O", "2i", 0.4786, 0.4649, 0.292], ["O", "2i", 0.4873, 0.1542, 0.7233]], "relaxed_in": "r²SCAN", "starting_structure": "a measured one from the Crystallography Open Database"}, "values": {"stable_charges": null, "transition_levels": null, "formation_energy_with_fermi_level_at_valence_band_top_eV": null, "formation_energy_with_fermi_level_in_mid_gap_eV": null}, "ground_state": {"method": "r²SCAN", "program": "our DFT code", "energy_above_hull_meV_per_atom": 0, "magnetic_order": "none"}, "notes_on_the_results": {"notes": ["Charges from +3 to −3 were calculated, in a supercell of 78 atoms whose images lie 9.7 Å apart. There, at one mean-value k-point, away from Γ, VASP relaxed 64 defect structures with PBEsol, and then, with r²SCAN, the best at each charge that the defect held. A relaxation stops, often at its first step in the second functional, once it is predicted to gain under 4 meV more in the first or 8 meV in the second, and that gain is counted. One that runs out of steps may have up to 50 meV left. The size correction (after Kumagai and Oba) uses a static permittivity of 15 to 39 by axis. Of two sites it is on the one that is lowest at a charge of −3, by 0.27 eV in PBEsol. Its other charges were started only there, and on another site its levels may differ.", "The defect's levels aren't settled, since the perfect crystal itself may gain by the distortion that the defect sets off.", "What follows is what came out all the same, and none of it is settled. As the Fermi level rises through the gap, the defect's charge goes from +3 to +2, then 0, then −2, then −3. (+3/+2) lies 0.46 eV above the valence-band top and 4.03 eV below the conduction-band bottom. (+2/0) lies 1.28 eV above the valence-band top and 3.20 eV below the conduction-band bottom. It takes more than one electron at once (negative U), and there the charge +1 lies 0.21 eV higher. (0/−2) lies 1.47 eV above the valence-band top and 3.01 eV below the conduction-band bottom. It takes more than one electron at once (negative U), and there the charge −1 lies 0.15 eV higher. (−2/−3) lies 1.55 eV above the valence-band top and 2.93 eV below the conduction-band bottom: its hole traps itself on a pair of O that were 2.54 Å apart. That comes from the closed shell's own orbital, counted from the band edge, which avoids the self-interaction that spreads such a carrier. This level moves with that edge, so HSE06's shift is no part of its depth.", "At a charge of −3, its 10 nearest O (at first 2.52 to 2.93 Å away) move by 0.1 to 0.3 Å outwards. At a charge of 0, with one unpaired electron and 71% of the atoms' spin on one O, one O atom nearby moves 2.2 Å towards the site, and then has 1 O at 1.35 Å, while one other O atom moves 1.6 Å towards the site. At a charge of +2, with one unpaired electron and 81% of the atoms' spin on two O, one O atom nearby moves 2.1 Å towards the site, and then has 2 O at 1.29 to 1.47 Å, while one other O atom moves 1.7 Å towards the site. At a charge of +3, one O atom nearby moves 2.7 Å, into the empty site, and then has 1 O at 1.25 Å, while 2 other O atoms move 1.7 to 2.2 Å, and 3 atoms have between them formed 2 O–O bonds of 1.25 to 1.43 Å. At a charge of −2 the defect has the trapped hole. It is shared by two O, which close from 2.54 to 2.20 Å and hold 48% and 32% of its orbital.", "At a charge of −1 it can rearrange, but the best such structure that was found misses being stable by 0.15 eV where it comes nearest: its 10 nearest O (at first 2.52 to 2.93 Å away) move by 0.1 to 0.4 Å outwards, and two O have formed a bond of 1.52 Å.", "Formation energy, not settled: 2.67 eV with the Fermi level in mid-gap (1.88 eV at the valence-band top and −4.06 eV at the conduction-band bottom), under the conditions of growth that favour the defect most, with a chemical potential, counted from the element at 0 K, of −8.74 eV for La, in equilibrium with O₂ gas at 1000 K and 1 bar and solid La₂W₃O₁₂ from the Materials Project. Under the conditions that favour it least, it costs 3.96 eV more. Where the energy is below zero, the defect would form until it had moved the Fermi level.", "At a charge of 0 the defect can capture an electron from the conduction-band bottom, which frees 2.87 eV. Its luminescence isn't settled, since its levels aren't, so these numbers are only for information. The atoms then rearrange, by 19.2 amu^½ Å in mass-weighted distance, and give 2.71 eV to phonons, so the emission peaks at 0.16 eV. Of that relaxation, 0.37 eV is the correction for the cell's size, mostly for the ions' polarisation beyond it. The motion and its forces are only those within the cell. An atom moves by 1.5 Å or more, so that distance is too long if a like site lies nearer. By the forces that set off that motion, the phonons' mean energy is 32 meV, and so the Huang–Rhys factor is 85. That makes the band 0.69 eV wide at half its height in the cold, and 0.93 eV at 300 K. The two states' parabolas cross 0.00 eV up, which is the classical barrier to capture without light. Any error in HSE06's gap passes into these energies. This capture is at the level (0/−1), 1.62 eV above the valence-band top and 2.87 eV below the conduction-band bottom. That isn't among the levels above, since the state at a charge of −1 misses being stable by 0.15 eV where it comes nearest. In that state, its 10 nearest O (at first 2.52 to 2.93 Å away) move by 0.1 to 0.4 Å outwards, and two O have formed a bond of 1.52 Å.", "At a charge of −1 at least one starting structure didn't settle, or rearranged the whole cell, and is left out. At a charge of −1 or above, the vacancy's holes can bond the anions around it in many ways. So further starting structures brought those anions together, or moved one towards the empty site. The most promising new structures, if any, were also relaxed in r²SCAN, and count where it finds them clearly lower. A still lower one isn't ruled out.", "Another form of this crystal is 4 meV per atom lower, so this one may be unstable to a distortion that this supercell can't hold."]}, "run_times": {"this_property": ["Our DFT code, r²SCAN single point (26 atoms, 36 k-points): 26 s on 4 vCPUs (Intel Xeon Platinum 8259CL).", "Our DFT code, HSE06 single point with band energies (26 atoms, 3×3×3 k-mesh, bands at 1 k-point): 2.2 min on 16 vCPUs (AMD EPYC).", "Our DFT code, r²SCAN single point with band energies (26 atoms, 60 k-points, bands at 4 k-points): 65 s on 4 vCPUs (Intel Xeon Platinum 8259CL).", "Our DFT code, r²SCAN DFPT Γ-point phonons, permittivity and Born charges with their ground state (26 atoms, 36 k-points, further k-points of its own for the field's response): 6 s on one H100 GPU.", "pydefect, finite-size charge corrections, 80 runs: 2 to 4 s each on 4 vCPUs, summing to 3.5 min.", "Its runs, timed or not, include those on the perfect crystal, and any on an element, but not those behind its hull of competing phases."]}}